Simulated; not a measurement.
{"material": "amorphous Ga₀.₇Al₀.₃O₀.₉₁N₀.₃₉ on InAlAs₂", "family": "amorphous insulators on silicon, germanium and other cubic channels", "design": {"channel": "InAlAs2", "host": "Ga", "guest": "Al", "share": 0.3, "nitrogen": 0.3}, "what": "one periodic stack of amorphous Ga₀.₇Al₀.₃O₀.₉₁N₀.₃₉ and InAlAs₂(001), with two interfaces", "formula": "Al47Ga54In24As40N33O78", "method": "A stack is periodic, with two abrupt interfaces on InAlAs₂(001), and has no native oxide, interlayer, hydrogen or fixed charge. Both of the channel's faces end in Al and In. The insulator has just enough extra anions to take the electrons of the faces' cut bonds. The channel is an unstrained, ordered cell of eight atoms, and not a random alloy. The insulator was melted and quenched between the faces by the learned potential PET-MAD, with every mass set to 25 u, under restraints that keep the channel whole, its back bonds free of anions, the anions apart and the film unpolarised. Then r²SCAN relaxed it for up to about eight steps at one k-point, with the channel's inner planes held, and lined up the two sides by the potentials at their atoms. The insulator's edges are medians over 6 cells of the glass alone, which PET-MAD quenched and r²SCAN relaxed. They are from PBE0 with 1/ε∞ of exact exchange, in one snapshot of PET-MAD's zero-point and 300 K vibrations. The channel's edges are HSE06's at r²SCAN's lattice, with the valence edge raised as spin–orbit coupling raises r²SCAN's. The code is our DFT code, but for the channel's lattice and spin–orbit shift and the glass's ε∞, which are VASP's.", "check_against_measurements": {"summary": "This method failed its check, against internal photoemission from one group on 12 channels and photoemission from seven groups on silicon. Between channels, a change in the insulator's conduction edge over the channel's valence edge was 0.68 eV off (root mean square), where 0.5 was allowed and predicting no change gives 0.70. A change of insulator was 0.69 eV off for electrons, against 0.64, and 0.87 for holes, against 0.92. Without silica, both were about twice as far off as predicting no change. Against internal photoemission, the conduction edges of insulators other than silica lay 0.5 eV too low on silicon, on average, and 0.5 eV too high on germanium. Barriers for holes were 0.7 eV too high on average, and Al₂O₃'s and HfO₂'s on silicon 0.9 to 2.3 eV too high. Nine of the alloy channels weren't compared, SiGe among them. The channel's gap, which the barrier for electrons subtracts, is unchecked, as are the density, the permittivity and the bonds.", "properties": {}}, "caveats": ["The potential feels no long-range field, and it sets where the ions near the interface end up, and so the interface's dipole. Melting eight pairs again in r²SCAN moved their mean barriers by up to 0.7 eV, and the standard errors leave that out.", "A stack has a gap if r²SCAN gives it over 0.3 eV at its one k-point. The others are averaged in, and the mean is unsound if they are the majority.", "By our own rule, a cell is partly crystallised if its cations' strongest Bragg peak is over half a perfect crystal's. Glassy ones have 0.15 to 0.4 of it, and some lie between.", "The hybrid's gaps of these glasses can miss those of real films by about 2 eV either way. Silica's is 9.9 eV against a measured 8.9 (Afanas'ev and Stesmans, 2000)."], "this_stack": {"electron_barrier_ev": 0.101, "hole_barrier_ev": 2.569, "r2scan_gap_at_one_k_point_ev": 0.77}, "mean_of_all_stacks": {"electron_barrier_ev": 0.018, "hole_barrier_ev": 2.652, "percent_with_a_gap": 100.0}, "partly_crystallised": false, "strongest_bragg_peak_of_the_cations": 0.192, "mean_atom_of_the_channel_faces": {"bonds_to_insulator_anions": 2.0, "bonds_to_insulator_cations": 0.438, "bonds_along_the_face": 0.0, "share_with_under_four_bonds": 0.125}, "largest_force_left_ev_angstrom": 0.1, "quench_ps": 13.8, "structure_from_learned_potential": {"lattice_angstrom": [[11.771, 0.0, 0.0], [0.0, 11.771, 0.0], [0.0, 0.0, 33.303]], "sites_fractional": [["Al", 0.0578, 0.0171, 0.4451], ["In", 0.262, 0.2661, 0.4285], ["Al", 0.0077, 0.5039, 0.445], ["In", 0.2599, 0.697, 0.4487], ["Al", 0.521, 0.0249, 0.4495], ["In", 0.7843, 0.2784, 0.4334], ["Al", 0.5209, 0.5135, 0.4433], ["In", 0.7066, 0.7143, 0.4366], ["As", 0.1145, 0.3911, 0.3939], ["As", 0.4014, 0.1258, 0.3968], ["As", 0.1338, 0.858, 0.4033], ["As", 0.399, 0.6201, 0.3951], ["As", 0.6246, 0.3844, 0.396], ["As", 0.9082, 0.1225, 0.4001], ["As", 0.6143, 0.8861, 0.4], ["As", 0.8916, 0.6356, 0.4018], ["Al", 0.0039, 0.2521, 0.353], ["In", 0.2537, 0.998, 0.3563], ["Al", 0.0069, 0.7569, 0.3556], ["In", 0.2569, 0.5077, 0.351], ["Al", 0.5092, 0.255, 0.3533], ["In", 0.758, 0.0059, 0.3559], ["Al", 0.5033, 0.759, 0.3537], ["In", 0.7598, 0.509, 0.353], ["As", 0.1142, 0.125, 0.3093], ["As", 0.3858, 0.375, 0.3093], ["As", 0.1142, 0.625, 0.3093], ["As", 0.3858, 0.875, 0.3093], ["As", 0.6142, 0.125, 0.3093], ["As", 0.8858, 0.375, 0.3093], ["As", 0.6142, 0.625, 0.3093], ["As", 0.8858, 0.875, 0.3093], ["Al", 0.0, 0.0, 0.2651], ["In", 0.25, 0.25, 0.2651], ["Al", 0.0, 0.5, 0.2651], ["In", 0.25, 0.75, 0.2651], ["Al", 0.5, 0.0, 0.2651], ["In", 0.75, 0.25, 0.2651], ["Al", 0.5, 0.5, 0.2651], ["In", 0.75, 0.75, 0.2651], ["As", 0.1142, 0.375, 0.2209], ["As", 0.3858, 0.125, 0.2209], ["As", 0.1142, 0.875, 0.2209], ["As", 0.3858, 0.625, 0.2209], ["As", 0.6142, 0.375, 0.2209], ["As", 0.8858, 0.125, 0.2209], ["As", 0.6142, 0.875, 0.2209], ["As", 0.8858, 0.625, 0.2209], ["Al", 0.0, 0.25, 0.1767], ["In", 0.25, 0.0, 0.1767], ["Al", 0.0, 0.75, 0.1767], ["In", 0.25, 0.5, 0.1767], ["Al", 0.5, 0.25, 0.1767], ["In", 0.75, 0.0, 0.1767], ["Al", 0.5, 0.75, 0.1767], ["In", 0.75, 0.5, 0.1767], ["As", 0.1142, 0.125, 0.1325], ["As", 0.3858, 0.375, 0.1325], ["As", 0.1142, 0.625, 0.1325], ["As", 0.3858, 0.875, 0.1325], ["As", 0.6142, 0.125, 0.1325], ["As", 0.8858, 0.375, 0.1325], ["As", 0.6142, 0.625, 0.1325], ["As", 0.8858, 0.875, 0.1325], ["Al", 0.9953, 0.0074, 0.0862], ["In", 0.2453, 0.2568, 0.0866], ["Al", 0.9946, 0.5035, 0.0881], ["In", 0.2389, 0.7558, 0.088], ["Al", 0.4996, 0.0015, 0.0894], ["In", 0.7451, 0.2569, 0.0858], ["Al", 0.4909, 0.4974, 0.085], ["In", 0.755, 0.7505, 0.0883], ["As", 0.107, 0.3884, 0.0407], ["As", 0.384, 0.1229, 0.0475], ["As", 0.1001, 0.8768, 0.042], ["As", 0.3556, 0.6181, 0.0427], ["As", 0.596, 0.3653, 0.0377], ["As", 0.8957, 0.1482, 0.0388], ["As", 0.6376, 0.9004, 0.0475], ["As", 0.8885, 0.6278, 0.0426], ["Al", 0.9838, 0.2953, 0.9912], ["In", 0.2819, 0.9619, 0.008], ["Al", 0.9743, 0.7758, 0.9904], ["In", 0.1909, 0.5437, 0.9906], ["Al", 0.4836, 0.2164, 0.9921], ["In", 0.7247, 0.0629, 1.0], ["Al", 0.4452, 0.725, 0.9898], ["In", 0.7233, 0.5232, 0.0061], ["O", 0.9291, 0.7783, 0.6857], ["N", 0.295, 0.4337, 0.5523], ["N", 0.9194, 0.3, 0.6527], ["Ga", 0.2408, 0.5818, 0.6582], ["N", 0.679, 0.2559, 0.6923], ["O", 0.2004, 0.8748, 0.9211], ["N", 0.2847, 0.6684, 0.6116], ["Ga", 0.6738, 0.4892, 0.8125], ["Al", 0.6633, 0.7557, 0.5967], ["O", 0.8935, 0.9952, 0.8345], ["Ga", 0.3693, 0.547, 0.5863], ["O", 0.95, 0.4893, 0.6051], ["O", 0.9952, 0.8742, 0.9445], ["Ga", 0.0694, 0.2374, 0.8823], ["Ga", 0.3203, 0.3102, 0.7676], ["N", 0.6997, 0.124, 0.7721], ["N", 0.6046, 0.0131, 0.6792], ["O", 0.9575, 0.5755, 0.85], ["O", 0.2081, 0.9835, 0.8438], ["O", 0.9338, 0.9839, 0.5649], ["O", 0.7132, 0.2936, 0.9175], ["O", 0.4288, 0.4264, 0.4693], ["O", 0.4256, 0.8195, 0.6748], ["Ga", 0.8482, 0.3827, 0.9201], ["O", 0.0204, 0.2346, 0.7439], ["O", 0.0463, 0.7941, 0.8678], ["O", 0.5296, 0.2723, 0.5357], ["O", 0.4082, 0.3323, 0.8114], ["Ga", 0.5221, 0.0089, 0.8536], ["Al", 0.6439, 0.8077, 0.885], ["Ga", 0.8817, 0.583, 0.5677], ["O", 0.0406, 0.7891, 0.609], ["N", 0.1304, 0.1153, 0.6805], ["Ga", 0.6648, 0.7966, 0.985], ["O", 0.2254, 0.2054, 0.8956], ["Ga", 0.6406, 0.3707, 0.6507], ["Al", 0.1009, 0.7587, 0.9184], ["Ga", 0.571, 0.958, 0.5405], ["O", 0.0931, 0.3964, 0.6909], ["Ga", 0.7477, 0.9755, 0.6491], ["Al", 0.2896, 0.9113, 0.8807], ["Ga", 0.982, 0.4267, 0.8351], ["Ga", 0.9122, 0.838, 0.5824], ["Ga", 0.1793, 0.4379, 0.5119], ["O", 0.0737, 0.6799, 0.9655], ["Al", 0.5502, 0.604, 0.9336], ["Al", 0.3482, 0.1404, 0.8749], ["O", 0.8262, 0.8124, 0.9819], ["O", 0.8705, 0.5285, 0.6938], ["O", 0.0374, 0.3897, 0.5292], ["Ga", 0.2886, 0.1353, 0.7049], ["O", 0.0729, 0.1823, 0.8264], ["Ga", 0.22, 0.2292, 0.9518], ["Al", 0.6398, 0.1968, 0.5072], ["O", 0.5685, 0.677, 0.8882], ["N", 0.5086, 0.5413, 0.5512], ["Ga", 0.8237, 0.1041, 0.5669], ["Ga", 0.9867, 0.4821, 0.6598], ["Al", 0.8287, 0.5044, 0.7447], ["O", 0.3403, 0.2072, 0.5869], ["O", 0.7083, 0.7092, 0.665], ["N", 0.4251, 0.1065, 0.8234], ["N", 0.8481, 0.043, 0.6945], ["O", 0.8777, 0.385, 0.9736], ["O", 0.0159, 0.9693, 0.4903], ["O", 0.3964, 0.0267, 0.7218], ["N", 0.587, 0.4021, 0.8452], ["Ga", 0.1797, 0.9934, 0.6463], ["Ga", 0.4032, 0.3915, 0.6795], ["O", 0.3705, 0.739, 0.4983], ["N", 0.7582, 0.51, 0.9059], ["O", 0.6059, 0.1381, 0.4612], ["Ga", 0.8116, 0.8956, 0.9329], ["O", 0.2894, 0.0397, 0.5259], ["O", 0.0324, 0.078, 0.8949], ["N", 0.64, 0.9108, 0.8433], ["O", 0.935, 0.7138, 0.5428], ["Ga", 0.7137, 0.0168, 0.7292], ["O", 0.5212, 0.6571, 0.7248], ["O", 0.5295, 0.4518, 0.9312], ["N", 0.6007, 0.8057, 0.5487], ["O", 0.7521, 0.2858, 0.4948], ["O", 0.7986, 0.0544, 0.9373], ["Al", 0.0745, 0.9871, 0.5395], ["Ga", 0.3148, 0.7426, 0.8073], ["N", 0.5756, 0.1163, 0.9638], ["N", 0.3161, 0.4438, 0.6362], ["O", 0.0867, 0.611, 0.6628], ["Ga", 0.6622, 0.5043, 0.5669], ["O", 0.3885, 0.5928, 0.7966], ["N", 0.3896, 0.4269, 0.7356], ["O", 0.9266, 0.3244, 0.875], ["N", 0.1188, 0.5805, 0.4803], ["Ga", 0.3893, 0.7588, 0.7259], ["N", 0.7096, 0.4014, 0.6043], ["Ga", 0.8134, 0.625, 0.8751], ["Al", 0.2123, 0.1482, 0.5012], ["Al", 0.3926, 0.3837, 0.9208], ["O", 0.1643, 0.0089, 0.5915], ["N", 0.5991, 0.6211, 0.4714], ["N", 0.3602, 0.851, 0.7711], ["O", 0.7406, 0.8962, 0.7663], ["O", 0.7713, 0.8633, 0.6094], ["Ga", 0.8544, 0.3491, 0.6031], ["O", 0.3716, 0.2773, 0.9634], ["Al", 0.4487, 0.9654, 0.6778], ["O", 0.1828, 0.6411, 0.898], ["O", 0.5362, 0.6994, 0.6204], ["Ga", 0.045, 0.2599, 0.5621], ["N", 0.6002, 0.6518, 0.9832], ["Ga", 0.2796, 0.5412, 0.7569], ["N", 0.3435, 0.8764, 0.5801], ["Al", 0.0588, 0.3771, 0.7432], ["Ga", 0.4329, 0.475, 0.8327], ["O", 0.8071, 0.4844, 0.5341], ["O", 0.1301, 0.2926, 0.6077], ["N", 0.6353, 0.8778, 0.9357], ["O", 0.7435, 0.6367, 0.5849], ["O", 0.1841, 0.4159, 0.7689], ["Ga", 0.8168, 0.1903, 0.6695], ["O", 0.1661, 0.8562, 0.6699], ["Ga", 0.6741, 0.143, 0.9171], ["N", 0.2593, 0.1659, 0.7605], ["Ga", 0.3589, 0.0202, 0.7788], ["N", 0.6889, 0.4326, 0.759], ["Ga", 0.5735, 0.6385, 0.6708], ["O", 0.4042, 0.651, 0.945], ["Al", 0.3267, 0.0383, 0.5838], ["N", 0.1551, 0.8325, 0.5315], ["O", 0.4158, 0.2296, 0.688], ["Ga", 0.0722, 0.7106, 0.5129], ["Al", 0.2706, 0.3367, 0.5972], ["Ga", 0.4027, 0.7806, 0.6188], ["Ga", 0.7353, 0.0083, 0.8124], ["Al", 0.5549, 0.1697, 0.6733], ["O", 0.6203, 0.1448, 0.8639], ["O", 0.4868, 0.0523, 0.5749], ["N", 0.3569, 0.4994, 0.8796], ["N", 0.8053, 0.7815, 0.8886], ["Al", 0.8262, 0.6805, 0.6931], ["N", 0.4183, 0.8755, 0.9834], ["O", 0.734, 0.6296, 0.8221], ["Al", 0.6394, 0.411, 0.8977], ["Ga", 0.5278, 0.6913, 0.5164], ["O", 0.4355, 0.2655, 0.8872], ["Al", 0.8754, 0.3621, 0.5136], ["Ga", 0.071, 0.255, 0.6598], ["O", 0.1924, 0.0778, 0.9682], ["Ga", 0.6926, 0.266, 0.7495], ["O", 0.3439, 0.0285, 0.6441], ["O", 0.9224, 0.7693, 0.8038], ["N", 0.4094, 0.004, 0.8978], ["Ga", 0.776, 0.7521, 0.7842], ["Ga", 0.4985, 0.9671, 0.9465], ["O", 0.1715, 0.112, 0.4516], ["O", 0.096, 0.1411, 0.5332], ["Ga", 0.44, 0.4092, 0.5229], ["O", 0.9125, 0.4006, 0.4621], ["Ga", 0.9024, 0.8496, 0.8524], ["Ga", 0.3468, 0.6558, 0.8942], ["Ga", 0.0482, 0.6889, 0.8248], ["O", 0.2406, 0.43, 0.9408], ["Ga", 0.3301, 0.8795, 0.5214], ["Al", 0.5132, 0.2466, 0.8402], ["O", 0.1222, 0.3911, 0.8565], ["Ga", 0.5383, 0.4959, 0.7338], ["O", 0.1778, 0.6601, 0.7981], ["O", 0.3421, 0.7801, 0.8608], ["O", 0.5507, 0.2392, 0.6266], ["O", 0.7744, 0.1078, 0.6203], ["Ga", 0.0557, 0.0294, 0.841], ["Al", 0.1097, 0.1556, 0.7762], ["Al", 0.0555, 0.7614, 0.6617], ["O", 0.6887, 0.0789, 0.5376], ["O", 0.0657, 0.2661, 0.9478], ["O", 0.0571, 0.0189, 0.7651], ["O", 0.7888, 0.6501, 0.744], ["N", 0.8873, 0.2511, 0.5589], ["Al", 0.491, 0.1997, 0.5811], ["O", 0.2823, 0.6382, 0.7117], ["O", 0.9461, 0.4462, 0.7738], ["Ga", 0.9992, 0.0582, 0.7167], ["N", 0.5493, 0.477, 0.6762], ["Ga", 0.198, 0.4853, 0.8896], ["Ga", 0.1959, 0.7968, 0.5861], ["O", 0.4785, 0.9542, 0.4931], ["O", 0.2396, 0.2944, 0.4909], ["Ga", 0.0969, 0.996, 0.9353]]}, "structure_after_r2scan": {"lattice_angstrom": [[11.771, 0.0, 0.0], [0.0, 11.771, 0.0], [0.0, 0.0, 33.303]], "sites_fractional": [["Al", 0.0537, 0.0093, 0.4453], ["In", 0.2559, 0.2583, 0.4288], ["Al", 0.0045, 0.4971, 0.4456], ["In", 0.2565, 0.6901, 0.4487], ["Al", 0.5165, 0.0185, 0.4492], ["In", 0.7823, 0.2723, 0.4341], ["Al", 0.5181, 0.5064, 0.4437], ["In", 0.706, 0.7102, 0.4387], ["As", 0.112, 0.3862, 0.3943], ["As", 0.3988, 0.1229, 0.397], ["As", 0.1326, 0.8526, 0.4035], ["As", 0.3975, 0.6163, 0.3955], ["As", 0.6233, 0.3781, 0.3968], ["As", 0.9065, 0.118, 0.4006], ["As", 0.6129, 0.8805, 0.4007], ["As", 0.8902, 0.633, 0.4031], ["Al", 0.001, 0.249, 0.3531], ["In", 0.2516, 0.9954, 0.3563], ["Al", 0.0044, 0.7533, 0.3555], ["In", 0.2542, 0.5046, 0.3514], ["Al", 0.5066, 0.2526, 0.3532], ["In", 0.7552, 0.0027, 0.3561], ["Al", 0.5015, 0.7561, 0.3538], ["In", 0.7571, 0.5064, 0.3539], ["As", 0.1142, 0.125, 0.3093], ["As", 0.3858, 0.375, 0.3093], ["As", 0.1142, 0.625, 0.3093], ["As", 0.3858, 0.875, 0.3093], ["As", 0.6142, 0.125, 0.3093], ["As", 0.8858, 0.375, 0.3093], ["As", 0.6142, 0.625, 0.3093], ["As", 0.8858, 0.875, 0.3093], ["Al", 0.0, 0.0, 0.2651], ["In", 0.25, 0.25, 0.2651], ["Al", 0.0, 0.5, 0.2651], ["In", 0.25, 0.75, 0.2651], ["Al", 0.5, 0.0, 0.2651], ["In", 0.75, 0.25, 0.2651], ["Al", 0.5, 0.5, 0.2651], ["In", 0.75, 0.75, 0.2651], ["As", 0.1142, 0.375, 0.2209], ["As", 0.3858, 0.125, 0.2209], ["As", 0.1142, 0.875, 0.2209], ["As", 0.3858, 0.625, 0.2209], ["As", 0.6142, 0.375, 0.2209], ["As", 0.8858, 0.125, 0.2209], ["As", 0.6142, 0.875, 0.2209], ["As", 0.8858, 0.625, 0.2209], ["Al", 0.0, 0.25, 0.1767], ["In", 0.25, 0.0, 0.1767], ["Al", 0.0, 0.75, 0.1767], ["In", 0.25, 0.5, 0.1767], ["Al", 0.5, 0.25, 0.1767], ["In", 0.75, 0.0, 0.1767], ["Al", 0.5, 0.75, 0.1767], ["In", 0.75, 0.5, 0.1767], ["As", 0.1142, 0.125, 0.1325], ["As", 0.3858, 0.375, 0.1325], ["As", 0.1142, 0.625, 0.1325], ["As", 0.3858, 0.875, 0.1325], ["As", 0.6142, 0.125, 0.1325], ["As", 0.8858, 0.375, 0.1325], ["As", 0.6142, 0.625, 0.1325], ["As", 0.8858, 0.875, 0.1325], ["Al", 0.9945, 0.0067, 0.0862], ["In", 0.2446, 0.2566, 0.0871], ["Al", 0.9954, 0.5014, 0.0879], ["In", 0.2388, 0.7554, 0.0886], ["Al", 0.4993, 0.0, 0.0894], ["In", 0.7451, 0.2559, 0.0859], ["Al", 0.4911, 0.4961, 0.0852], ["In", 0.7555, 0.7487, 0.0892], ["As", 0.1044, 0.3818, 0.0404], ["As", 0.3784, 0.1183, 0.0482], ["As", 0.0941, 0.8708, 0.0429], ["As", 0.351, 0.6117, 0.0443], ["As", 0.5914, 0.3592, 0.0381], ["As", 0.891, 0.1436, 0.0387], ["As", 0.6338, 0.8933, 0.0482], ["As", 0.8837, 0.6224, 0.0428], ["Al", 0.977, 0.2897, 0.9917], ["In", 0.2751, 0.956, 0.0092], ["Al", 0.9673, 0.768, 0.9915], ["In", 0.1889, 0.5379, 0.9915], ["Al", 0.4775, 0.2088, 0.9927], ["In", 0.7189, 0.0542, 0.0014], ["Al", 0.4377, 0.7177, 0.9911], ["In", 0.7205, 0.5142, 0.006], ["O", 0.9318, 0.7649, 0.6892], ["N", 0.2921, 0.4238, 0.553], ["N", 0.9148, 0.2872, 0.6536], ["Ga", 0.2391, 0.57, 0.6586], ["N", 0.6751, 0.244, 0.6929], ["O", 0.193, 0.8665, 0.9223], ["N", 0.2839, 0.6578, 0.6125], ["Ga", 0.6681, 0.4768, 0.8141], ["Al", 0.6595, 0.748, 0.5942], ["O", 0.8864, 0.9832, 0.8359], ["Ga", 0.3666, 0.536, 0.5869], ["O", 0.9461, 0.4795, 0.6067], ["O", 0.9878, 0.8654, 0.9457], ["Ga", 0.061, 0.2269, 0.8836], ["Ga", 0.3142, 0.2969, 0.7686], ["N", 0.6956, 0.1112, 0.7727], ["N", 0.5994, 0.0016, 0.6798], ["O", 0.9484, 0.5637, 0.8511], ["O", 0.1981, 0.97, 0.8445], ["O", 0.9311, 0.9737, 0.5658], ["O", 0.7049, 0.2829, 0.9188], ["O", 0.4247, 0.4208, 0.47], ["O", 0.4192, 0.8082, 0.676], ["Ga", 0.8401, 0.3708, 0.9204], ["O", 0.0135, 0.223, 0.7447], ["O", 0.036, 0.7824, 0.87], ["O", 0.5269, 0.2637, 0.5366], ["O", 0.3997, 0.3207, 0.8126], ["Ga", 0.5147, 0.999, 0.8551], ["Al", 0.6344, 0.797, 0.8866], ["Ga", 0.8783, 0.5731, 0.5692], ["O", 0.0374, 0.7795, 0.6108], ["N", 0.1255, 0.1024, 0.6811], ["Ga", 0.6575, 0.7877, 0.986], ["O", 0.2174, 0.1953, 0.8966], ["Ga", 0.6369, 0.3598, 0.6516], ["Al", 0.0944, 0.7495, 0.9201], ["Ga", 0.5666, 0.9503, 0.5392], ["O", 0.0897, 0.383, 0.6918], ["Ga", 0.7412, 0.9633, 0.6492], ["Al", 0.2815, 0.9012, 0.8816], ["Ga", 0.9749, 0.4157, 0.8361], ["Ga", 0.9103, 0.8279, 0.5833], ["Ga", 0.1762, 0.4281, 0.5125], ["O", 0.0691, 0.6732, 0.9674], ["Al", 0.5398, 0.5934, 0.9358], ["Al", 0.3401, 0.1305, 0.8762], ["O", 0.8189, 0.8036, 0.9828], ["O", 0.8709, 0.5157, 0.6964], ["O", 0.0344, 0.3802, 0.5303], ["Ga", 0.2838, 0.1235, 0.7058], ["O", 0.0657, 0.1699, 0.8272], ["Ga", 0.2117, 0.2225, 0.9527], ["Al", 0.6371, 0.1887, 0.5077], ["O", 0.5556, 0.668, 0.8905], ["N", 0.5057, 0.5324, 0.5523], ["Ga", 0.8205, 0.0944, 0.5672], ["Ga", 0.9848, 0.471, 0.6611], ["Al", 0.8255, 0.4903, 0.7468], ["O", 0.3363, 0.1968, 0.5875], ["O", 0.7085, 0.6994, 0.6703], ["N", 0.4175, 0.0957, 0.8244], ["N", 0.8427, 0.0293, 0.6947], ["O", 0.8707, 0.3788, 0.9738], ["O", 0.0148, 0.9586, 0.4907], ["O", 0.3913, 0.0149, 0.7231], ["N", 0.5782, 0.3916, 0.8463], ["Ga", 0.1773, 0.9818, 0.6469], ["Ga", 0.4008, 0.38, 0.6801], ["O", 0.3655, 0.7287, 0.4996], ["N", 0.75, 0.4982, 0.9064], ["O", 0.6008, 0.1312, 0.462], ["Ga", 0.8034, 0.8862, 0.9341], ["O", 0.2833, 0.0285, 0.5267], ["O", 0.0243, 0.068, 0.8963], ["N", 0.632, 0.8996, 0.8444], ["O", 0.9334, 0.7035, 0.5445], ["Ga", 0.7089, 0.0029, 0.7298], ["O", 0.5162, 0.6453, 0.726], ["O", 0.5206, 0.4415, 0.9324], ["N", 0.5954, 0.7976, 0.5475], ["O", 0.7502, 0.2767, 0.4957], ["O", 0.7914, 0.0447, 0.9385], ["Al", 0.0719, 0.9772, 0.5402], ["Ga", 0.3052, 0.7305, 0.8084], ["N", 0.5689, 0.1071, 0.9653], ["N", 0.3133, 0.4324, 0.637], ["O", 0.0851, 0.5991, 0.6634], ["Ga", 0.659, 0.4943, 0.5677], ["O", 0.3802, 0.5813, 0.7976], ["N", 0.3876, 0.4128, 0.7366], ["O", 0.9178, 0.3129, 0.8751], ["N", 0.1161, 0.571, 0.4813], ["Ga", 0.3842, 0.7469, 0.7269], ["N", 0.706, 0.3912, 0.6054], ["Ga", 0.8048, 0.6141, 0.8762], ["Al", 0.2086, 0.1386, 0.5017], ["Al", 0.3838, 0.3738, 0.9219], ["O", 0.1612, 0.0005, 0.5925], ["N", 0.5971, 0.6122, 0.472], ["N", 0.3531, 0.8389, 0.7722], ["O", 0.7324, 0.8835, 0.7675], ["O", 0.768, 0.8506, 0.6099], ["Ga", 0.8511, 0.3391, 0.604], ["O", 0.3642, 0.2681, 0.9643], ["Al", 0.4435, 0.9535, 0.6792], ["O", 0.1762, 0.6318, 0.8997], ["O", 0.5387, 0.696, 0.622], ["Ga", 0.0412, 0.2495, 0.5624], ["N", 0.593, 0.643, 0.9844], ["Ga", 0.2785, 0.5266, 0.7568], ["N", 0.3394, 0.866, 0.5813], ["Al", 0.0547, 0.3641, 0.744], ["Ga", 0.424, 0.4632, 0.8339], ["O", 0.804, 0.4744, 0.5357], ["O", 0.1259, 0.2818, 0.6084], ["N", 0.6278, 0.8694, 0.9367], ["O", 0.7399, 0.6271, 0.5862], ["O", 0.1805, 0.4037, 0.7692], ["Ga", 0.8119, 0.1769, 0.6695], ["O", 0.1655, 0.8448, 0.6707], ["Ga", 0.6662, 0.1321, 0.9185], ["N", 0.2521, 0.1528, 0.7613], ["Ga", 0.3513, 0.0087, 0.7799], ["N", 0.6847, 0.4193, 0.7607], ["Ga", 0.5738, 0.6294, 0.672], ["O", 0.3936, 0.6398, 0.9473], ["Al", 0.3224, 0.0288, 0.5842], ["N", 0.1507, 0.822, 0.5332], ["O", 0.4117, 0.218, 0.6892], ["Ga", 0.0694, 0.7003, 0.5136], ["Al", 0.2662, 0.3263, 0.5978], ["Ga", 0.4013, 0.7702, 0.6196], ["Ga", 0.7281, 0.9962, 0.8135], ["Al", 0.5502, 0.1588, 0.6737], ["O", 0.6114, 0.1346, 0.8653], ["O", 0.4823, 0.0423, 0.5749], ["N", 0.3495, 0.4902, 0.8807], ["N", 0.7955, 0.7698, 0.8903], ["Al", 0.8278, 0.6683, 0.6965], ["N", 0.4091, 0.867, 0.9841], ["O", 0.7222, 0.6198, 0.8237], ["Al", 0.6304, 0.4001, 0.899], ["Ga", 0.5227, 0.6814, 0.5161], ["O", 0.4269, 0.2555, 0.8882], ["Al", 0.8728, 0.3536, 0.5143], ["Ga", 0.0664, 0.2425, 0.6602], ["O", 0.1834, 0.0716, 0.9695], ["Ga", 0.6879, 0.2532, 0.75], ["O", 0.3409, 0.0183, 0.6453], ["O", 0.9134, 0.7581, 0.8058], ["N", 0.4012, 0.9941, 0.8988], ["Ga", 0.768, 0.74, 0.7859], ["Ga", 0.4909, 0.9583, 0.948], ["O", 0.168, 0.1037, 0.4522], ["O", 0.0921, 0.131, 0.5336], ["Ga", 0.437, 0.4009, 0.5233], ["O", 0.9101, 0.394, 0.4632], ["Ga", 0.893, 0.838, 0.8543], ["Ga", 0.342, 0.6465, 0.8955], ["Ga", 0.0396, 0.6783, 0.8268], ["O", 0.2328, 0.4189, 0.9415], ["Ga", 0.3256, 0.8692, 0.5225], ["Al", 0.5047, 0.2361, 0.8416], ["O", 0.1144, 0.381, 0.8578], ["Ga", 0.5353, 0.4844, 0.7345], ["O", 0.1685, 0.65, 0.8001], ["O", 0.3341, 0.77, 0.8617], ["O", 0.5454, 0.2293, 0.6273], ["O", 0.7696, 0.0952, 0.6205], ["Ga", 0.0473, 0.0187, 0.8428], ["Al", 0.1013, 0.1429, 0.7769], ["Al", 0.0549, 0.7497, 0.6633], ["O", 0.6855, 0.0698, 0.5378], ["O", 0.057, 0.2592, 0.9478], ["O", 0.0495, 0.0067, 0.7653], ["O", 0.7883, 0.6355, 0.747], ["N", 0.8838, 0.2414, 0.5599], ["Al", 0.4869, 0.1895, 0.5814], ["O", 0.2788, 0.6253, 0.7124], ["O", 0.942, 0.4311, 0.7759], ["Ga", 0.9945, 0.0438, 0.7165], ["N", 0.5464, 0.4674, 0.677], ["Ga", 0.1909, 0.4765, 0.8905], ["Ga", 0.1931, 0.7849, 0.5872], ["O", 0.4724, 0.9465, 0.4927], ["O", 0.2359, 0.2851, 0.4917], ["Ga", 0.0898, 0.987, 0.9369]]}, "definitions": "The barrier for holes is the channel's valence edge less the insulator's, and that for electrons is the insulator's conduction edge less the channel's. By our own rule, the glass's valence edge passes over one filled level for every 20 anions, which in oxides usually puts it 0.2 to 0.7 eV under the highest, and with nitrogen can put it further. Its conduction edge passes over up to as many empty levels that are spread over fewer than ten atoms.", "run_times": ["r²SCAN and HSE06 on the channel's crystal in our DFT code (8 atoms): 322 s on 16 vCPUs (Intel Xeon).", "melt, quench and vibrations of the glass with PET-MAD, 6 runs (129 atoms): 3,050 to 4,004 s each on 4 vCPUs (AMD EPYC).", "r²SCAN relaxation of the glass in our DFT code, 6 runs (129 atoms): 147 to 541 s each on 16 vCPUs (AMD EPYC, Intel Xeon).", "levels of the glass in our DFT code, once with HSE06 and twice with dielectric-dependent PBE0, 6 runs (129 atoms): 323 to 1,130 s each on 16 vCPUs (AMD EPYC, Intel Xeon).", "melt and quench of the insulator on the channel with PET-MAD, 10 runs (276 atoms): 1,274 to 2,020 s each on 16 vCPUs (AMD EPYC).", "r²SCAN relaxation of the stack in our DFT code, 10 runs (276 atoms): 225 to 588 s each on 16 vCPUs (AMD EPYC, Intel Xeon)."]}